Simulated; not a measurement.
{"formula": "CaTi2O5", "space_group": "Pbam", "property": "point defect", "of": {"defect": "Ni on Ti's site", "site": ["Ti", "4h", 0.1152, 0.6424, 0.5]}, "method": {"name": "HSE06 supercell at one k-point, with the atoms held where r²SCAN left them after a search in PBEsol, and corrected for its size", "program": "VASP 6.6.1, with our DFT code for the band gap and the permittivities, and pydefect 0.10.1 for the correction", "known_error": "Twelve levels of V to Ni in five semiconductors, none an oxide or halide, lay 0.2 eV too near the valence band on average and up to 0.75."}, "notes": ["The remaining notes are on the crystal's structure and ground state.", "In a wide-gap oxide of Ti, V, Nb, Ta, Mo or W, the gap in r²SCAN is typically 0 to 15% below the measured edge of absorption, by our tests."], "caution": "Some of these results are doubtful; see the notes after them.", "structure": {"cell": {"a": 7.559, "b": 8.531, "c": 5.854}, "sites": [["Ca", "4g", 0.1362, 0.3353, 0], ["Ti", "4e", 0, 0, 0.2407], ["Ti", "4h", 0.1152, 0.6424, 0.5], ["O", "4f", 0, 0.5, 0.2871], ["O", "4g", 0.1566, 0.0564, 0], ["O", "4h", 0.1585, 0.0742, 0.5], ["O", "8i", 0.1046, 0.7946, 0.2606]], "relaxed_in": "r²SCAN", "starting_structure": "a guess, made by putting other elements into another crystal's structure, and relaxing or resizing it with learned potentials"}, "values": {"host_band_gap_eV": 4.29, "stable_charges": [4, 3, -1, -2, -3], "further_charges_may_be_stable": true, "transition_levels": [{"charges": "+4/+3", "above_valence_band_eV": 0.61, "below_conduction_band_eV": 3.68}, {"charges": "+3/-1", "above_valence_band_eV": 0.77, "below_conduction_band_eV": 3.52}, {"charges": "-1/-2", "above_valence_band_eV": 2.22, "below_conduction_band_eV": 2.07}, {"charges": "-2/-3", "above_valence_band_eV": 4.18, "below_conduction_band_eV": 0.12}]}, "ground_state": {"method": "r²SCAN", "program": "our DFT code", "energy_above_hull_meV_per_atom": 0, "magnetic_order": "none"}, "notes_on_the_results": {"notes": ["Charges from +4 to −4 were calculated, in a supercell of 64 atoms whose images lie 9.6 Å apart. There, at one mean-value k-point, away from Γ, VASP relaxed 50 defect structures with PBEsol, and then, with r²SCAN, the best at each charge that the defect held. A relaxation stops, often at its first step in the second functional, once it is predicted to gain under 4 meV more in the first or 8 meV in the second, and that gain is counted. One that runs out of steps may have up to 50 meV left. The size correction (after Kumagai and Oba) uses a static permittivity of 15 to 44 by axis. Of two sites it is on the one that is lowest at a charge of −2, by 0.62 eV in PBEsol. Its other charges were started only there, and on another site its levels may differ.", "VASP then ran HSE06 on nine of the defect's structures and on the perfect cell, with the atoms held. Those are the states that were stable in r²SCAN or might become so, with any other spin that lay lowest in PBEsol but that neither of the two could hold, and the hybrid hasn't tested any other charge. The valence-band top is the perfect cell's highest level, moved by r²SCAN's step from its k-point to the true top, and the gap of 4.3 eV is HSE06's by our DFT code.", "As the Fermi level rises through the gap, the defect's charge goes from +4 to +3, then −1, then −2, then −3. (+4/+3) lies 0.61 eV above the valence-band top and 3.68 eV below the conduction-band bottom. (+3/−1) lies 0.77 eV above the valence-band top and 3.52 eV below the conduction-band bottom. It takes more than one electron at once (negative U), and there the charge +2 lies 0.01 eV higher, +1 lies 0.12 eV higher and 0 lies 0.00 eV higher. (−1/−2) lies 2.22 eV above the valence-band top and 2.07 eV below the conduction-band bottom. (−2/−3) lies 4.18 eV above the valence-band top and 0.12 eV below the conduction-band bottom.", "Counting from the valence-band top, the study from r²SCAN's energies, in the same gap, has (+4/+3) at 0.43 eV; (+3/+2) at 0.77 eV; (+2/+1) at 0.80 eV; (+1/0) at 1.02 eV; (0/−1) at 1.25 eV; (−1/−2) at 2.66 eV.", "At a charge of −2, with two unpaired electrons and 87% of the atoms' spin on one Ni, it has 5 O at 1.95 to 2.02 Å, where Ti had 5 O at 1.81 to 1.95 Å. At a charge of −3, with one unpaired electron and 57% of the atoms' spin on one Ni, it has 5 O at 1.94 to 2.03 Å, where Ti had 5 O at 1.81 to 1.95 Å. At a charge of −1, with one unpaired electron and 82% of the atoms' spin on one Ni, it has 5 O at 1.87 to 1.99 Å, where Ti had 5 O at 1.81 to 1.95 Å. At a charge of +3, with five unpaired electrons and 70% of the atoms' spin on one Ni and three O, it has 5 O at 1.82 Å, where Ti had 5 O at 1.81 to 1.95 Å. At a charge of +4, with four unpaired electrons and 83% of the atoms' spin on one Ni and four O, it has 5 O at 1.72 to 1.95 Å, where Ti had 5 O at 1.81 to 1.95 Å, and lies 0.5 Å off the site, and one O atom has moved 1.5 Å off its site, and two O have formed a bond of 1.38 Å.", "At a charge of +2, HSE06 leaves a force of 2.7 eV/Å, net of any in the perfect cell, on an atom of a localised state that misses being stable by 0.01 eV, so that state might gain up to some tenths of an eV by relaxing.", "Where Ni has a partly filled d or f shell, its levels are less sure, since its structures and spins come from semilocal functionals, and a hybrid too can misplace such a shell. At a charge of −4 a state with two unpaired electrons lay lowest in PBEsol, but had some of its charge in a band. So the one that was kept, with no unpaired electrons, may be an excited state, and that charge more stable than it seems. That near the conduction-band bottom, and at so high a charge, (−2/−3) may not lie in the gap at all, given the error of the correction for the cell's size.", "These further numbers aren't settled. A state at a charge of −4 isn't counted, since a carrier is held only weakly or loosely, and a distortion that wasn't calculated might trap it. If it is counted, then by HSE06's own states, at +4, +3, +2, +1, 0, −1, −2, −3 and −4, the uncounted state at a charge of −4 misses being stable by 0.25 eV. The energy of so spread an electron depends on the cell. At its one k-point, the perfect crystal's lowest empty level lies 0.00 eV above the conduction-band bottom, and the electron gains up to 0.17 eV by exchange with itself.", "No charge more positive than +4 was calculated, though it may reach one, so a level may be missing. Only the nearest neighbours are listed, so longer bonds may be left out.", "In r²SCAN another spin lay about as low at a charge of +3. The hybrid may not have been run with that spin, so such a charge may be more stable than it seems here.", "In the study in r²SCAN, the last hole at a charge of +4 is bound hardly more deeply, if at all, than one that traps itself in the perfect crystal, which gains 0.72 eV with its self-interaction avoided. So it may belong or pass to the host, and that charge may not be stable. In the study in r²SCAN, the last electron at a charge of −3 is bound hardly more deeply, if at all, than one that traps itself in the perfect crystal, which gains 0.43 eV with its self-interaction avoided. So it may belong or pass to the host, and that charge may not be stable. In such a compound of Ti, HSE06's gap may be too wide as well as too narrow, and the levels' depths err with it."]}, "run_times": {"this_property": ["Our DFT code, r²SCAN single point (32 atoms, 24 k-points): 18 s on 4 vCPUs (AMD EPYC).", "Our DFT code, HSE06 single point with band energies (32 atoms, 16 k-points, bands at 4 k-points): 3.1 min on 16 vCPUs (AMD EPYC).", "Our DFT code, r²SCAN single point with band energies (32 atoms, 54 k-points, bands at 4 k-points): 24 s on 4 vCPUs (AMD EPYC).", "Our DFT code, r²SCAN DFPT Γ-point phonons, permittivity and Born charges with their ground state (32 atoms, 24 k-points, further k-points of its own for the field's response): 92 s on 16 vCPUs (AMD EPYC).", "pydefect, finite-size charge corrections, 67 runs: 2 to 4 s each on 4 vCPUs, summing to 2.7 min.", "Its runs, timed or not, include those on the perfect crystal, and the semilocal search for the defect's structures."]}}